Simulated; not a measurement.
{"formula": "BaLa2Sc2O7", "space_group": "P4_2/mnm", "property": "point defect", "of": {"defect": "F on O's site", "site": ["O", "8j", 0.305, 0.305, 0.2921]}, "method": {"name": "HSE06 supercell at one k-point, with the atoms held where r²SCAN left them after a search in PBEsol, and corrected for its size", "program": "VASP 6.6.1, with our DFT code for the band gap and the permittivities, and pydefect 0.10.1 for the correction", "known_error": "Twenty donors' levels were 0.13 eV from measured ones on average, but the eight deeper than 0.1 eV were 0.3 off and the worst 1.2."}, "notes": ["Charges from +1 to −1 were calculated, in a supercell of 192 atoms whose images lie 11.6 Å apart. There, at one mean-value k-point, away from Γ, VASP relaxed 13 defect structures with PBEsol, and then, with r²SCAN, the best at each charge that the defect held. A relaxation stops, often at its first step in the second functional, once it is predicted to gain under 4 meV more in the first or 8 meV in the second, and that gain is counted. One that runs out of steps may have up to 50 meV left. The size correction (after Kumagai and Oba) uses a static permittivity of 25. Of three sites it is on the one that is lowest at a charge of +1, by 0.16 and 0.27 eV in PBEsol. Its other charges were started only there, and on another site its levels may differ. Of the five sites that O has, only three were calculated.", "The remaining notes are on the crystal's structure and ground state.", "The gap in r²SCAN is typically 20 to 30% too narrow, by our tests."], "caution": "Some of these results are doubtful; see the notes after them.", "structure": {"cell": {"a": 5.824, "c": 20.663}, "sites": [["Ba", "4f", 0.2418, 0.2418, 0], ["La", "8j", 0.23, 0.23, 0.1836], ["Sc", "8j", 0.2443, 0.2443, 0.4007], ["O", "4e", 0, 0, 0.0942], ["O", "4e", 0, 0, 0.376], ["O", "4g", 0.2813, 0.7187, 0], ["O", "8h", 0, 0.5, 0.11], ["O", "8j", 0.305, 0.305, 0.2921]], "relaxed_in": "r²SCAN", "starting_structure": "a calculated one from the Materials Project"}, "values": {"host_band_gap_eV": 5.33, "stable_charges": null, "transition_levels": [{"charges": "+1/-1", "above_valence_band_eV": null, "below_conduction_band_eV": null}]}, "ground_state": {"method": "r²SCAN", "program": "our DFT code", "energy_above_hull_meV_per_atom": 0, "magnetic_order": "none"}, "notes_on_the_results": {"notes": ["VASP then ran HSE06 on two of the defect's structures and on the perfect cell, with the atoms held. Those are the states that were stable in r²SCAN or might become so, and the hybrid hasn't tested any other charge. The valence-band top is the perfect cell's highest level, moved by r²SCAN's step from its k-point to the true top, and the gap of 5.3 eV is HSE06's by our DFT code.", "As the Fermi level rises through the gap, the defect's charge seems to go from +1 to −1. (+1/−1) isn't settled: at a charge of 0, the search for a trapped electron found only one that has at most a quarter of its orbital on any one atom, and whose depth this method can't give. Such a carrier can still be a small polaron that one atom shares with its neighbours. By r²SCAN or r²SCAN+rVV10, with the self-interaction taken out, most that we examined had over two thirds of their orbital on seven atoms. Whatever that state's energy, the charges +1 and −1 cross 4.82 eV above the valence-band top and 0.51 eV below the conduction-band bottom, so the donor level is at least that deep. The charge of −1 may not be stable at all, since the state at a charge of 0 may lie lower.", "Counting from the valence-band top, the study from r²SCAN's energies, in the same gap, has (+1/−1) unsettled at 4.75 eV.", "At a charge of +1, it has 1 Sc at 2.41 Å, 3 La at 2.43 to 2.65 Å and 3 O at 2.81 to 2.86 Å, where O had 1 Sc at 2.30 Å, 3 La at 2.33 to 2.53 Å and 3 O at 2.85 to 2.92 Å. At a charge of −1, it has 4 La at 2.43 to 2.52 Å and 5 O at 2.61 to 2.83 Å, where O had 1 Sc at 2.30 Å, 3 La at 2.33 to 2.53 Å and 1 O at 2.92 Å (of which 1 La is now 4.67 Å away and 1 Sc is now 3.71 Å away), and lies 2.2 Å off the site.", "Much of the conduction-band bottom lies on La, whose 4f levels r²SCAN misplaces, so the defect's levels are less sure than usual. At a charge of −1 the extra electrons spread widely from each of the search's usual starting structures that settled in PBEsol, whose conduction band lies too low. So four distorted starting structures were relaxed again at a k-point where that band lies 0.40 eV higher. The lowest structure that kept those electrons localised was relaxed in r²SCAN at the usual k-point, and kept them there too.", "At a charge of −1 it has moved so far that it is really an interstitial beside a vacancy. Only the nearest neighbours are listed, so longer bonds may be left out.", "HSE06 often makes so wide a gap too narrow, by a few tenths of an eV or, in the widest, by over 2 eV, so levels may lie further from one edge or both than is given, and one just inside the true gap may be missed."]}, "run_times": {"this_property": ["Our DFT code, r²SCAN single point (48 atoms, 16 k-points): 43 s on 4 vCPUs (Intel Xeon).", "Our DFT code, HSE06 single point with band energies (48 atoms, 16 k-points, bands at 2 k-points): 7.2 min on 32 vCPUs (Intel Xeon).", "Our DFT code, r²SCAN single point with band energies (48 atoms, 36 k-points, bands at 4 k-points): 24 s on 16 vCPUs (Intel Xeon).", "Our DFT code, r²SCAN DFPT Γ-point phonons, permittivity and Born charges with their ground state (48 atoms, 16 k-points, 16-point k-mesh for the field's response in a reduced basis): 25 min on 16 vCPUs (AMD EPYC).", "pydefect, finite-size charge corrections, 23 runs: 2 to 10 s each on 4 vCPUs, summing to 93 s.", "Its runs, timed or not, include those on the perfect crystal, and the semilocal search for the defect's structures."]}}